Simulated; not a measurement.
{"formula": "Sr3CdIrO6", "space_group": "R-3c", "property": "lattice thermal conductivity", "of": {"temperature_K": 600}, "method": {"name": "the phonons' Boltzmann equation with three-phonon, four-phonon and isotope scattering but none by electrons or spins, and wave-like tunnelling between branches, on forces from r²SCAN", "program": "The DFT code, phono3py 4.13 and FourPhonon 1.3, with our own scripts for the force constants", "known_error": "In our test of r²SCAN near 300 K on 7 crystals with such strongly damped phonons, it was typically a factor of 1.4 from the measured value, and mostly too low. None of those was a metal or a magnet, or held hydrogen."}, "notes": ["The crystal is taken as perfectly ordered, and any mixing of its elements on one kind of site, as in a solid solution, would usually lower the conductivity, and greatly if their masses differ widely.", "The conductivity is a mean over directions, for the perfect lattice as it is at 0 K, whether or not that survives to this temperature.", "The force constants were fitted to the forces in 64 randomly displaced supercells, without the long-range forces of Born charges, which need a gap.", "In r²SCAN the crystal has no gap, or one of under 0.1 eV. Heat that electrons carry, which is most of a good metal's, is left out, and so is their scattering of phonons. In our test, InAs, InSb and black phosphorus, whose calculated gaps are under 0.1 eV, came within 13% of their measured conductivities. Cu, TiC and θ-TaN came within 15% of the lattice's part in published calculations that have that scattering, but W was 4 times as high. Al was about 2 to 3.5 times as high as published even without it. TiN, HfN, TaC and NbC, which were checked for their high values, were 4 to 9 times as high as published lattice parts.", "The strongest bonds set the cubic forces' share, which says little of a loosely held atom.", "The carriers' medians are weighted by the heat that each mode carries, and that of the free path needn't be the product of the other two. These medians follow whichever modes still carry the heat, so more scattering can raise them.", "Branches are counted from the lowest at each wavevector.", "The phonons' mesh has 375 wavevectors, and a listed mode's share of the heat is that of all its equivalent wavevectors together. The modes nearest Γ also stand for the longer waves that the mesh misses, so their shares, and those of the lowest frequencies, depend on the mesh.", "Tunnelling between branches is in the conductivity, and is left out of the shares of the heat and of the medians.", "The heat capacity and the diffusivity too are the vibrations' alone.", "The supercells' electrons are smeared by 0.2 eV, which weakens any anomaly that comes from the Fermi surface.", "Wavevectors q are in the reciprocal axes of the conventional cell.", "The values leave out spin–orbit coupling.", "The remaining notes are on the crystal's structure and ground state.", "The ground state's two gaps alone don't show whether spin–orbit coupling has inverted the bands.", "The magnetic orders were compared without spin–orbit coupling, which is strong on Ir, and can change which is lowest.", "r²SCAN can choose the wrong magnetic order, or give one to a crystal that really has none."], "caution": "Some of these results are doubtful; see the notes after them.", "values": {"conductivity_W_per_m_K": 2.2, "conductivity_by_axis_W_per_m_K": {"a": 1.9, "b": 1.9, "c": 2.8}, "isotopically_pure_conductivity_W_per_m_K": 2.2, "conductivity_in_100_nm_grains_W_per_m_K": 1.9, "conductivity_by_axis_within_one_100_nm_grain_W_per_m_K": {"a": 1.6, "b": 1.6, "c": 2.5}, "frequency_below_which_heat_is_carried_in_100_nm_grains_cm-1": {"50%": 66, "90%": 209}, "percent_of_heat_by_the_lowest_three_branches_in_100_nm_grains": 64, "lattice_thermal_diffusivity_mm2_per_s": 0.78, "isochoric_heat_capacity_MJ_per_m3_K": 2.79, "heat_carriers": {"median_free_path_nm": 10, "median_speed_km_per_s": 2.5, "median_lifetime_ps": 3.7, "percent_of_heat_capacity_that_carries_half_the_heat": 0.94}, "frequency_below_which_heat_is_carried_cm-1": {"50%": 59, "90%": 186}, "percent_of_heat_by_frequency_cm-1": {"0 to 50": 43, "50 to 100": 33, "100 to 150": 10, "150 to 200": 5, "200 to 250": 2, "250 to 300": 1, "300 to 350": 1, "350 to 400": 1, "over 400": 4}, "percent_of_heat_by_branch": {"1": 20, "2": 23, "3": 26, "4": 3, "5": 3, "6": 1, "7 to 66": 24}, "modes_that_carry_the_most_heat": [{"branch": 3, "at": "q = (1/5, 0, 0)", "equivalent_wavevectors": 6, "frequency_cm-1": 39, "speed_km_per_s": 4.7, "lifetime_ps": 12, "percent_of_heat": 6.7}, {"branch": 3, "at": "q = (0, 0, 1/5)", "equivalent_wavevectors": 2, "frequency_cm-1": 31, "speed_km_per_s": 5.5, "lifetime_ps": 21, "percent_of_heat": 3.7}, {"branch": 3, "at": "q = (1/5, 0, 1/5)", "equivalent_wavevectors": 6, "frequency_cm-1": 47, "speed_km_per_s": 4.6, "lifetime_ps": 7.3, "percent_of_heat": 3.1}, {"branch": 1, "at": "q = (1/5, 0, 0)", "equivalent_wavevectors": 6, "frequency_cm-1": 20, "speed_km_per_s": 2.5, "lifetime_ps": 20, "percent_of_heat": 3.1}, {"branch": 3, "at": "q = (0, 1/5, 1/5)", "equivalent_wavevectors": 6, "frequency_cm-1": 48, "speed_km_per_s": 4.6, "lifetime_ps": 6.4, "percent_of_heat": 2.8}, {"branch": 2, "at": "q = (0, 1/5, 1/5)", "equivalent_wavevectors": 6, "frequency_cm-1": 29, "speed_km_per_s": 3.0, "lifetime_ps": 15, "percent_of_heat": 2.7}, {"branch": 2, "at": "q = (1/5, 0, 1/5)", "equivalent_wavevectors": 6, "frequency_cm-1": 29, "speed_km_per_s": 2.9, "lifetime_ps": 14, "percent_of_heat": 2.5}, {"branch": 2, "at": "q = (1/5, 0, 0)", "equivalent_wavevectors": 6, "frequency_cm-1": 20, "speed_km_per_s": 2.5, "lifetime_ps": 11, "percent_of_heat": 1.8}], "heat_capacity_weighted_anharmonic_linewidth_percent_of_frequency": 6.1, "cubic_forces_at_classical_thermal_displacements_percent_of_harmonic": 22, "four_phonon_percent_of_heat_carrying_phonons_scattering": 9, "tunnelling_percent_of_conductivity": 23}, "structure": {"cell": {"a": 9.629, "c": 11.688}, "sites": [["Sr", "18e", 0.3625, 0, 0.25], ["Cd", "6a", 0, 0, 0.25], ["Ir", "6b", 0, 0, 0], ["O", "36f", 0.0215, 0.1776, 0.3946]], "relaxed_in": "r²SCAN", "starting_structure": "a calculated one from the Materials Project"}, "ground_state": {"method": "r²SCAN", "program": "dft", "energy_above_hull_meV_per_atom": 0, "magnetic_order": "ferromagnetic", "kind_of_order_is_decided_in_this_method": false}, "notes_on_the_results": {"notes": ["The forces are those of the ferromagnetic state that was calculated, at 0 K. Its spins then have less symmetry than the crystal, so the fit averages the force constants over their domains, and misses the harmonic forces by 4.2%. Heat that the spins carry is left out, and so is their scattering of phonons. That scattering would lower the lattice's part, above all where the spins are disordered.", "The conductivity would be 8% higher without four-phonon scattering, and unchanged in the relaxation-time approximation.", "Our own correction for the longest sound waves, which phono3py's mesh samples poorly, gives 10% of the conductivity.", "The grains' walls are taken to scatter every phonon. The conductivity in grains includes 0.50 W/(m K) of tunnelling, which was calculated again with the walls' scattering added to the modes' widths. The values by axis within one grain include tunnelling.", "Tunnelling isn't calculated again for the mean values without four-phonon scattering and with one isotope of each element, but is held at 0.50 W/(m K).", "By the fitted force constants, the lowest optical mode at Γ is 82 cm⁻¹, moving the atoms mostly perpendicular to c, with 82% of its kinetic energy on Cd and 12% on Sr; and the lowest mode of the waves that double the cell, at q = (1/2, 0, 1/2), is 59 cm⁻¹, moving the atoms mostly perpendicular to c, with 36% of its kinetic energy on Sr, 30% on Cd, 21% on Ir and 12% on O. A mode can be low because its atoms are heavy, so these shares needn't show which atom is held most loosely.", "At 600 K its phonons are strongly damped. Heat then also shifts their frequencies, which is left out, and can change the value by a third or more.", "A separate calculation of its harmonic spectrum, by frozen waves, found no imaginary mode at its own wavevectors.", "The remaining notes are on the crystal's structure and ground state.", "The magnetic order is undecided, since the lowest states are too close to rank with confidence.", "A distortion to a lower symmetry strains the crystal by up to 0.9% and shifts atoms by up to 0.04 Å, which is averaged out in the structure that is given.", "Without a U, the gap in r²SCAN of a compound with moments on an open d shell can be several times too narrow."]}, "run_times": {"this_property": ["Drawing of randomly displaced supercells: 2 s on 4 vCPUs (Intel Xeon).", "r²SCAN single point, 68 runs (spin-polarised): from 82 s (66 atoms, 24 k-points) to 7.7 min (110 atoms, 36 k-points) on 16 vCPUs (AMD EPYC), summing to 3.1 h.", "phono3py and FourPhonon, phonon Boltzmann transport with three-phonon scattering and randomly sampled four-phonon processes, after a fit of force constants to given forces (22 atoms, 375 three-phonon q-points): 5.4 min on 16 vCPUs (Intel Xeon).", "Together these used 51 vCPU-hours."]}}